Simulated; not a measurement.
{"formula": "Ga8As7P", "space_group": "F-43m", "property": "barrier to an ion's migration", "of": {"ion": "Ga", "charge": 3, "mechanism": "vacancy", "path": "the easiest"}, "method": {"name": "r²SCAN in a supercell, on paths from nudged elastic bands in the learned potential PET-MAD", "program": "The DFT code, with UPET 0.3.1 and ASE 3.30 for the paths"}, "notes": ["The barrier is the least energy, above the lowest form of one isolated vacancy, at which the hops that were found join into an endless path. The energy to make the vacancy, its binding to other defects, and zero-point motion are left out.", "The potential's own values and the size corrections come from structures that the learned potential PET-MAD relaxed and DFT didn't. The potential was trained on r²SCAN, and has no notion of charge.", "Each energy has its own size correction, for the strain between the defect and its periodic copies, which the potential finds in a cell of 256 atoms. By a sum over point charges, the charge's interaction with its copies makes the barrier too high by about 1.3 eV divided by the static permittivity, which wasn't calculated.", "The limiting hop is that of DFT's path, and needn't be the one that sets the potential's own barrier.", "An element's sites are numbered in the order in which the structure lists them.", "Fixed settings of the search for hops, unless a run says otherwise: BFGS relaxes the defect's forms to 0.015 eV/Å or for 150 steps, whichever comes first. A band starts with 5 to 9 images between its ends, and has springs of 1 eV/Å² and the improved tangent. FIRE moves it to 0.3 eV/Å or for 25 steps, and then, with its top image climbing and looser limits for the others, to 0.04 eV/Å or for 80 steps. A band that passes a resting place is split there. A top image that hasn't settled is then moved on its own, by BFGS. A hop is given up if its ends relax to other places, if over 0.12 eV/Å is left on its top image, or if an atom jumps over 2.2 Å between images. In a larger cell BFGS relaxes each form and saddle to 0.01 eV/Å or for 110 steps, with a saddle kept from moving along its band. Any band still running 120 minutes into the search is stopped, and so is any relaxation at 180 minutes.", "Fixed settings of DFT's correction of a hop: it takes up to 10 quasi-Newton steps, which start from the potential's force constants and move no atom over 0.2 Å. They end once the next is predicted to change the energy by under 0.02 eV, or 0.06 after the last that is allowed, and that change is added. A saddle whose first forces reach 0.15 eV/Å (rms) is also tested by a step off it, if any step is left.", "The remaining notes are on the crystal's structure and ground state.", "The gap in r²SCAN is typically 20 to 30% too narrow, by our tests."], "caution": "Some of these results are doubtful; see the notes after them.", "structure": {"cell": {"a": 11.278}, "sites": [["Ga", "16e", 0.1251, 0.1251, 0.1251], ["Ga", "16e", 0.6227, 0.6227, 0.6227], ["As", "4a", 0, 0, 0], ["As", "24g", -0.0001, 0.25, 0.25], ["P", "4b", 0.5, 0.5, 0.5]], "relaxed_in": "r²SCAN", "starting_structure": "an ordered model of a disordered alloy, made by putting other elements into a structure from the Materials Project or the Crystallography Open Database and relaxing it with the learned potential PET-OMat"}, "values": {"barrier_eV": 2.09, "path_crosses_the_crystal": "in all three directions", "hops_calculated_in_DFT": [{"between": "Ga2 and Ga2", "length_Å": 3.91, "direction": "along ⟨110⟩", "saddle_above_the_lowest_form_eV": 1.94}, {"between": "Ga1 and Ga1", "length_Å": 3.98, "direction": "along ⟨110⟩", "saddle_above_the_lowest_form_eV": 2.07}, {"between": "Ga2 and Ga2", "length_Å": 4.06, "direction": "along ⟨110⟩", "saddle_above_the_lowest_form_eV": 2.09}, {"between": "Ga2 and Ga1", "length_Å": 3.99, "direction": "along ⟨110⟩", "saddle_above_the_lowest_form_eV": 2.14}, {"between": "Ga1 and Ga1", "length_Å": 3.99, "direction": "along ⟨110⟩", "saddle_above_the_lowest_form_eV": 2.17}], "energy_above_the_lowest_form_eV": {"Ga2": 0.0, "Ga1": 0.01}, "neighbours_of_the_moving_ion": {"at_the_limiting_saddle": "3 As at 2.35 to 2.66 Å, 2 more As at 2.86 Å and 2 Ga at 3.24 to 3.28 Å", "nearest_other_atom_there": "As at 3.67 Å", "nearest_As_there_had_they_not_moved": "2.00 to 2.85 Å", "nearest_As_when_it_is_on_its_lattice_site": "3 at 2.46 Å"}, "size_correction_in_the_barrier_eV": 0.04, "by_the_learned_potential_alone": {"barrier_eV": 1.8, "energies_along_the_limiting_hop_without_size_correction_eV": [0.08, 0.37, 1.18, 1.61, 1.81, 1.89, 1.53, 0.62, 0.08], "limiting_hop_bows_by_Å": 0.8}}, "ground_state": {"method": "r²SCAN", "program": "dft", "energy_above_hull_meV_per_atom": 3, "magnetic_order": "none"}, "notes_on_the_results": {"notes": ["The supercell has 64 atoms and repeats every 11.3 Å, with the crystal's lattice held. The vacancy is made by removing Ga³⁺, against a uniform background charge, so no polaron goes with it. A real vacancy may take a lower charge than that.", "As the potential relaxes it, without DFT, the vacancy is lowest at Ga1. It is 0.05 eV higher at Ga2.", "On the potential's vacancy and saddle, r²SCAN found forces of 0.31 eV/Å (rms). Relaxing them in r²SCAN moved atoms by up to 0.44 Å. That took 1 step for the vacancy and 10 steps for the saddle.", "In the supercell the potential has 1.77 eV for the saddle that limits its own easiest path, and on the same structures, with no atom moved, a second potential, PET-OMat, has 1.68 eV.", "The search follows a limited number of forms and hops, and can miss a lower path. Of 7 candidate hops, 5 were followed to a saddle."]}, "run_times": {"this_property": ["The learned potential PET-MAD, relaxations and nudged elastic bands for a vacancy's hops (63 atoms, at least 5 paths, minima and saddles relaxed again with 255 atoms): 2.4 min on 16 vCPUs (Intel Xeon).", "The learned potential PET-MAD, finite-difference Hessian to precondition DFT's steps, 7 runs (63 atoms): 35 to 50 s each on 4 vCPUs, summing to 5.0 min.", "r²SCAN single point, 39 runs (63 atoms, 1 k-point, charged cell): 27 to 47 s each on 4 vCPUs (AMD EPYC), summing to 24 min.", "Together these used 2.5 vCPU-hours."]}}